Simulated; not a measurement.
{"formula": "La4PdZn", "space_group": "P4/mcc", "property": "Bader charges", "method": {"name": "r²SCAN, with Bader's analysis of the density", "program": "our DFT code", "known_error": "In our tests on over 100 crystals, our DFT code's and VASP's mean charges of an element differed by 0.01 e in the median, and by about 0.3 e at most, in perchlorates, where our DFT code's match a calculation with all the electrons."}, "notes": ["A Bader charge is not an oxidation state: in a salt it's usually smaller, and in an alloy it also counts how the atoms share the space.", "Our own script averages the atoms' charges, and gives any maximum of the density on a bond between two like atoms of a non-metal or metalloid to those atoms.", "Electrons between the atoms, as in an electride, count as an atom's unless the density has a maximum there."], "caution": "The crystal's structure or ground state is in some doubt; see the notes after the results.", "values": {"mean_charges_e": {"La": 0.69, "Pd": -1.49, "Zn": -1.26}, "mean_basin_volumes_Å3": {"La": 31.3, "Pd": 28.4, "Zn": 28.2}}, "structure": {"cell": {"a": 7.384, "c": 6.667}, "sites": [["La", "8m", 0.171, 0.3208, 0], ["Pd", "2a", 0, 0, 0.25], ["Zn", "2c", 0.5, 0.5, 0.25]], "relaxed_in": "r²SCAN", "starting_structure": "a calculated one from the Alexandria database"}, "ground_state": {"method": "r²SCAN", "program": "our DFT code", "energy_above_hull_meV_per_atom": 70, "magnetic_order": "antiferromagnetic"}, "notes_on_the_results": {"notes": ["The remaining notes are on the crystal's structure and ground state.", "Only some starts reach its moments, and DFT often gives such a metal moments that the real one lacks, so this one's may not be real."]}, "run_times": {"this_property": ["Our DFT code, r²SCAN single point with Bader charges, 2 runs (12 atoms, 250 k-points, spin-polarised): 1.8 to 2.4 min each on 16 vCPUs (Intel Xeon)."]}}